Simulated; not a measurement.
{"formula": "BiCrSbO6", "space_group": "P4_2nm", "property": "band gap", "method": {"name": "HSE06, without phonons or spin–orbit coupling, but for the values that name the coupling", "program": "dft", "known_error": "In our tests on 44 magnetic insulators of 3d metals, HSE06 missed the measured gap, mostly an edge of absorption, by 0.7 eV on average, and was usually too wide."}, "notes": ["Those differ slightly, which adds to the error of any difference between the runs, and can by itself fail a check.", "Whether the gap is direct is judged in the zone of the magnetic cell, which is twice as large as the crystal's primitive cell and folds its bands.", "HSE06 can hold up moments and open a false gap in a compound that is really a metal, as many with one d electron or a mixed valence are.", "That is with the moments along c, and is only an estimate, since a magnet's band edges may be other states in the two methods.", "The remaining notes are on the crystal's structure and ground state.", "A non-collinear magnetic order, of which none was calculated, may be lower.", "r²SCAN+U can choose the wrong magnetic order, or give one to a crystal that really has none."], "caution": "The crystal's structure or ground state is in some doubt; see the notes after the results.", "values": {"band_gap_eV": 0.83, "gap_type": "indirect", "least_direct_gap_eV": 0.96, "band_gap_with_spin_orbit_eV": 0.82, "sizes_of_the_largest_moments_within_atomic_spheres_μB": {"Cr": 2.43, "O": 0.11, "Bi": 0.11}}, "structure": {"cell": {"a": 4.777, "c": 9.63}, "sites": [["Bi", "2a", 0, 0, 0], ["Cr", "2a", 0, 0, 0.3305], ["Sb", "2a", 0, 0, 0.6674], ["O", "4c", 0.1752, 0.1752, 0.5001], ["O", "4c", 0.2032, 0.2032, 0.8174], ["O", "4c", 0.2028, 0.2028, 0.1816]], "relaxed_in": "r²SCAN+U (U = 1 eV on Cr)", "starting_structure": "a calculated one from the Alexandria database"}, "ground_state": {"method": "r²SCAN+U", "program": "dft", "energy_above_hull_meV_per_atom": 121, "band_gap_eV": 0.26, "band_gap_with_spin_orbit_eV": 0.26, "magnetic_order": "antiferromagnetic"}, "notes_on_the_results": {"notes": ["The gap with spin–orbit coupling is HSE06's, less the 0.01 eV that the coupling takes from the gap in r²SCAN+U on this structure.", "The coupling changes the ground state's gap, and its direct gaps on average, by so little that the bands are taken not to be inverted by it.", "The remaining notes are on the crystal's structure and ground state.", "The ground state's band edges weren't searched for again with spin–orbit coupling, so its gap with that may be too wide."]}, "run_times": {"this_property": ["HSE06 single point with band energies, 2 runs (36 atoms, 20 k-points, spin-polarised): 3.4 min (bands at 5 k-points) and 6.6 min (bands at 12 k-points) on 16 vCPUs (AMD EPYC).", "PBEsol+U single point, 2 runs (36 atoms, 6 k-points, spin-polarised): 17 s each on 4 vCPUs (AMD EPYC).", "PBEsol+U search for the lowest filling of the orbitals (36 atoms, 6 k-points, spin-polarised, light settings): 34 s on 4 vCPUs (AMD EPYC).", "HSE06 single point with band energies (36 atoms, 20 k-points, bands at 12 k-points, spin-polarised): 21 min on 16 vCPUs (AMD EPYC).", "Together these used 8.4 vCPU-hours."]}}